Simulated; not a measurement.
{"formula": "Ba4GeBr3", "space_group": "P2/c", "property": "orbital make-up of the electronic states", "method": {"name": "r²SCAN+rVV10, with Löwdin's projections of the states", "program": "our DFT code", "known_error": "In our tests on 61 crystals, our DFT code and VASP agreed within 0.05 eV on a centre and 1 point on a share nine times in ten, but another choice of orbitals often changes a share by 10 to 60% of itself, and typically moves a centre by 0.1 eV, or by 0.3 for an early metal's d and 0.7 for a metal's p."}, "notes": ["Our DFT code projects the states on free atoms' orbitals, made orthogonal by Löwdin's method, and our own script averages over energy, so counts and shares are approximate.", "A shell's centre is the mean energy of the middle 80% of its filled states, over all its element's atoms, and its marks are the means around their 10% and 90% points. Its count includes its share of the bonds, so a formally empty shell has one too.", "Energies are from the Fermi level, and states are counted down to −17 eV. A shell may have gaps between its marks, so its centre is a mean and needn't be a level. Weight in a distant band can pull a mark far out, and the centre too.", "Densities of states are of both spins, and are converged to about 5%, except beside narrow peaks and in dips. Those at the Fermi level are averaged over about 0.1 eV, so beside a steep edge they take in its tail.", "The rest of the states lies in shells that aren't named, such as most elements' outer s, or in no orbital, as between the atoms. Most metals' empty p shells aren't projected on, so their neighbours' counts and shares take in part of that weight.", "The empty d shell of Ba is projected on for the shares, and not for the counts.", "The d shell of Ba is wide enough to take in part of the neighbours' states, so its weight at the Fermi level can be too high.", "These states are calculated without spin–orbit coupling, which would split Ba 5p and Br 4p."], "structure": {"cell": {"a": 8.135, "b": 9.47, "c": 8.254, "beta": 109.37}, "sites": [["Ba", "4g", 0.2338, 0.1119, 0.0018], ["Ba", "4g", 0.239, 0.367, 0.4862], ["Ge", "2e", 0, 0.136, 0.25], ["Br", "2e", 0, 0.6262, 0.25], ["Br", "2f", 0.5, 0.3781, 0.25], ["Br", "2f", 0.5, 0.864, 0.25]], "relaxed_in": "r²SCAN+rVV10", "starting_structure": "a calculated one from the Alexandria database"}, "values": {"filled_shells": {"Ba 5p": {"electrons_per_atom": 5.9, "centre_eV": -14.78, "lower_mark_eV": -15.1, "upper_mark_eV": -14.4}, "Ge 4s": {"electrons_per_atom": 1.7, "centre_eV": -7.37, "lower_mark_eV": -8.1, "upper_mark_eV": -7.0}, "Ge 4p": {"electrons_per_atom": 4.4, "centre_eV": -1.16, "lower_mark_eV": -2.5, "upper_mark_eV": -0.9}, "Br 4p": {"electrons_per_atom": 5.8, "centre_eV": -6.13, "lower_mark_eV": -6.5, "upper_mark_eV": -5.9}}, "states_at_the_fermi_level_per_eV_per_atom": 0.35, "mean_states_per_eV_per_atom_in_ranges_from_the_fermi_level": {"−1.5 to 0 eV": 0.58, "−0.3 to 0 eV": 0.28, "0 to 0.3 eV": 0.47, "0 to 1.5 eV": 0.71}, "shares_at_the_fermi_level_percent": {"Ba 5d": 84, "Ge 4p": 5, "Br 4p": 3, "the rest": 8}, "states_at_the_fermi_level_per_eV_per_atom_of_its_element": {"Ba 5d": 0.59, "Ge 4s": 0.005, "Ge 4p": 0.13, "Br 4p": 0.026}}, "ground_state": {"method": "r²SCAN+rVV10", "program": "our DFT code", "energy_above_hull_meV_per_atom": 0, "magnetic_order": "none"}, "notes_on_the_results": {"notes": ["Within 1.5 eV of the Fermi level the density of states, per eV and atom and averaged over about 0.1 eV, is highest (1.20) at −1.15 eV. It stays above half of that from −1.48 to −0.83 eV. Within 1.5 eV of the Fermi level it is lowest (0.027) at −0.65 eV."]}, "run_times": {"this_property": ["Our DFT code, r²SCAN+rVV10 single point with density of states, 2 runs (16 atoms, 100 k-points, 567-point k-mesh for the density of states): 84 to 86 s each on 16 vCPUs (AMD EPYC).", "Of these, the runs added for the analysis of the shells (methods run: r²SCAN+rVV10) used 22 vCPU-minutes.", "Of these, the runs added for the analysis of the Fermi level (methods run: r²SCAN+rVV10) used 23 vCPU-minutes.", "A calculation may also rest on runs that weren't added for it."]}}